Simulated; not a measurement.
{"material": "amorphous Al₀.₇Lu₀.₃O₀.₉₁N₀.₃₉ on GaN", "family": "amorphous insulators on GaN and silicon carbide", "design": {"channel": "GaN", "host": "Al", "guest": "Lu", "share": 0.3, "nitrogen": 0.3}, "what": "one periodic stack of amorphous Al₀.₇Lu₀.₃O₀.₉₁N₀.₃₉ and GaN(0001), with two interfaces", "formula": "Al37Ga120Lu16H18N143O54", "method": "Quenched from the melt with the learned potential PET-MAD, and partly relaxed in r²SCAN with the channel's inner planes held. The barriers use this stack's line-up, HSE06 edges for the channel, and dielectric-dependent PBE0 edges for the vibrating glass. The channel is two mirrored halves, whose backs are capped with hydrogen and face each other across a gap.", "check_against_measurements": {"summary": "Barriers for holes were compared with 18 photoemission values from three groups, mostly of simple oxides on GaN. A change of insulator within one group's values was 0.63 eV off, against 1.03 eV for predicting no change, but among the metal oxides alone it was hardly better than predicting no change. Barriers for electrons failed the same check (1.6 eV off, no better than no change), and oxynitrides, the interface's own dipole and the other properties are unchecked.", "properties": {"barrier for holes": {"bar": "missed, with an error in a change of 0.63 eV, where 0.5 was allowed and predicting no change gives 1.03", "least_change_taken_as_resolved": "0.65 eV"}}, "failed": {"barrier for electrons": "an error in a change of 1.63 eV, against a bar of 0.50 and 1.60 for predicting no change"}}, "known_limit": "Against 12 measured cases on GaN and SiC, ten of this method's conduction edges were within about 0.8 eV, as often high as low. MgO's was about 3 eV too low, and that of an oxide of Al and Ti 1.5 eV too high. So a change in the barrier for electrons between insulators was no better than predicting none.", "caveats": ["By our own rule, a cell is partly crystallised if its cations' strongest Bragg peak is over half a perfect crystal's. Glassy ones have 0.15 to 0.4 of it, and some lie between.", "The hybrid's gaps of these glasses can miss those of real films by about 2 eV either way. Silica's is 9.9 eV against a measured 8.9 (Afanas'ev and Stesmans, 2000), and MgO's barriers on GaN are 2.3 eV for holes and 0.1 for electrons, against a measured 1.2 and 2.8 (Supardan and colleagues, 2019)."], "against_photoemission": "This very pair wasn't compared. In the check's Al₂O₃ on GaN, the insulator's conduction edge over the channel's valence edge is 0.13 eV above the median of 3 series of measurements (whose values span 0.8 eV), and the barrier for holes is within 0.1 eV of the median of 2 series of measurements (whose values span 0.8 eV). Nitrogen moves the valence edge, and this design may miss by another amount.", "quench_ps": 13.8, "partly_crystallised": false, "strongest_bragg_peak_of_the_cations": 0.161, "barriers_ev": {"electrons": 1.362, "holes": 0.407}, "r2scan_gap_at_one_k_point_ev": 1.126, "largest_force_left_ev_angstrom": 0.147, "structure_from_learned_potential": {"lattice_angstrom": [[9.567, 5.524, 0.0], [-9.567, 5.524, 0.0], [0.0, 0.0, 46.072]], "sites_fractional": [["Ga", 0.0005, 0.4974, 0.6083], ["Ga", 0.1696, 0.833, 0.6088], ["Ga", 0.0043, 0.9993, 0.6074], ["Ga", 0.1683, 0.3331, 0.6109], ["Ga", 0.3335, 0.6686, 0.6053], ["Ga", 0.3376, 0.1724, 0.611], ["Ga", 0.4999, 0.5065, 0.6078], ["Ga", 0.6674, 0.8351, 0.6045], ["Ga", 0.5049, 0.0075, 0.6091], ["Ga", 0.6694, 0.3397, 0.6109], ["Ga", 0.8368, 0.668, 0.6089], ["Ga", 0.8336, 0.1684, 0.6088], ["N", 0.1657, 0.6657, 0.5942], ["N", 0.3352, 0.0037, 0.5959], ["N", 0.1696, 0.168, 0.5959], ["N", 0.3306, 0.4994, 0.5943], ["N", 0.5007, 0.8384, 0.594], ["N", 0.5015, 0.339, 0.5959], ["N", 0.6704, 0.668, 0.5945], ["N", 0.8372, 0.0025, 0.5946], ["N", 0.6696, 0.172, 0.5948], ["N", 0.8375, 0.5032, 0.595], ["N", 0.0027, 0.8326, 0.5945], ["N", 0.0018, 0.3319, 0.5951], ["Ga", 0.1656, 0.6664, 0.552], ["Ga", 0.3337, 0.001, 0.5531], ["Ga", 0.1679, 0.1675, 0.5531], ["Ga", 0.3323, 0.4988, 0.5522], ["Ga", 0.4997, 0.8348, 0.5516], ["Ga", 0.5003, 0.3334, 0.5532], ["Ga", 0.6673, 0.6659, 0.552], ["Ga", 0.8347, 0.0015, 0.5521], ["Ga", 0.6672, 0.1678, 0.5527], ["Ga", 0.8335, 0.4998, 0.5528], ["Ga", 0.0003, 0.8329, 0.5523], ["Ga", 0.0007, 0.3331, 0.5528], ["N", 0.0, 0.5, 0.5387], ["N", 0.1667, 0.8333, 0.5387], ["N", 0.0, 0.0, 0.5387], ["N", 0.1667, 0.3333, 0.5387], ["N", 0.3333, 0.6667, 0.5387], ["N", 0.3333, 0.1667, 0.5387], ["N", 0.5, 0.5, 0.5387], ["N", 0.6667, 0.8333, 0.5387], ["N", 0.5, 0.0, 0.5387], ["N", 0.6667, 0.3333, 0.5387], ["N", 0.8333, 0.6667, 0.5387], ["N", 0.8333, 0.1667, 0.5387], ["Ga", 0.0, 0.5, 0.4962], ["Ga", 0.1667, 0.8333, 0.4962], ["Ga", 0.0, 0.0, 0.4962], ["Ga", 0.1667, 0.3333, 0.4962], ["Ga", 0.3333, 0.6667, 0.4962], ["Ga", 0.3333, 0.1667, 0.4962], ["Ga", 0.5, 0.5, 0.4962], ["Ga", 0.6667, 0.8333, 0.4962], ["Ga", 0.5, 0.0, 0.4962], ["Ga", 0.6667, 0.3333, 0.4962], ["Ga", 0.8333, 0.6667, 0.4962], ["Ga", 0.8333, 0.1667, 0.4962], ["N", 0.1667, 0.6667, 0.4824], ["N", 0.3333, 1.0, 0.4824], ["N", 0.1667, 0.1667, 0.4824], ["N", 0.3333, 0.5, 0.4824], ["N", 0.5, 0.8333, 0.4824], ["N", 0.5, 0.3333, 0.4824], ["N", 0.6667, 0.6667, 0.4824], ["N", 0.8333, 1.0, 0.4824], ["N", 0.6667, 0.1667, 0.4824], ["N", 0.8333, 0.5, 0.4824], ["N", 0.0, 0.8333, 0.4824], ["N", 1.0, 0.3333, 0.4824], ["Ga", 0.1667, 0.6667, 0.4399], ["Ga", 0.3333, 1.0, 0.4399], ["Ga", 0.1667, 0.1667, 0.4399], ["Ga", 0.3333, 0.5, 0.4399], ["Ga", 0.5, 0.8333, 0.4399], ["Ga", 0.5, 0.3333, 0.4399], ["Ga", 0.6667, 0.6667, 0.4399], ["Ga", 0.8333, 1.0, 0.4399], ["Ga", 0.6667, 0.1667, 0.4399], ["Ga", 0.8333, 0.5, 0.4399], ["Ga", 0.0, 0.8333, 0.4399], ["Ga", 1.0, 0.3333, 0.4399], ["N", 0.0, 0.5, 0.426], ["N", 0.1667, 0.8333, 0.426], ["N", 0.0, 0.0, 0.426], ["N", 0.1667, 0.3333, 0.426], ["N", 0.3333, 0.6667, 0.426], ["N", 0.3333, 0.1667, 0.426], ["N", 0.5, 0.5, 0.426], ["N", 0.6667, 0.8333, 0.426], ["N", 0.5, 0.0, 0.426], ["N", 0.6667, 0.3333, 0.426], ["N", 0.8333, 0.6667, 0.426], ["N", 0.8333, 0.1667, 0.426], ["Ga", 0.0, 0.5, 0.3835], ["Ga", 0.1667, 0.8333, 0.3835], ["Ga", 0.0, 0.0, 0.3835], ["Ga", 0.1667, 0.3333, 0.3835], ["Ga", 0.3333, 0.6667, 0.3835], ["Ga", 0.3333, 0.1667, 0.3835], ["Ga", 0.5, 0.5, 0.3835], ["Ga", 0.6667, 0.8333, 0.3835], ["Ga", 0.5, 0.0, 0.3835], ["Ga", 0.6667, 0.3333, 0.3835], ["Ga", 0.8333, 0.6667, 0.3835], ["Ga", 0.8333, 0.1667, 0.3835], ["N", 0.1667, 0.6667, 0.3696], ["N", 0.3333, 1.0, 0.3696], ["N", 0.1667, 0.1667, 0.3696], ["N", 0.3333, 0.5, 0.3696], ["N", 0.5, 0.8333, 0.3696], ["N", 0.5, 0.3333, 0.3696], ["N", 0.6667, 0.6667, 0.3696], ["N", 0.8333, 1.0, 0.3696], ["N", 0.6667, 0.1667, 0.3696], ["N", 0.8333, 0.5, 0.3696], ["N", 0.0, 0.8333, 0.3696], ["N", 1.0, 0.3333, 0.3696], ["H", 0.3333, 1.0, 0.3475], ["H", 0.1667, 0.1667, 0.3475], ["H", 0.3333, 0.5, 0.3475], ["H", 0.5, 0.8333, 0.3475], ["H", 0.6667, 0.6667, 0.3475], ["H", 0.6667, 0.1667, 0.3475], ["H", 0.8333, 0.5, 0.3475], ["H", 0.0, 0.8333, 0.3475], ["H", 1.0, 0.3333, 0.3475], ["Ga", 0.0032, 0.501, 0.0027], ["Ga", 0.1695, 0.8325, 0.9993], ["Ga", 0.0082, 0.0041, 0.0004], ["Ga", 0.1704, 0.3372, 0.998], ["Ga", 0.3338, 0.6732, 0.9981], ["Ga", 0.3344, 0.1687, 0.0014], ["Ga", 0.5068, 0.5054, 0.9992], ["Ga", 0.6656, 0.8342, 0.9977], ["Ga", 0.5014, 0.0015, 0.0016], ["Ga", 0.6675, 0.3347, 0.0013], ["Ga", 0.8376, 0.6689, 0.001], ["Ga", 0.8342, 0.1633, 0.0035], ["N", 0.1682, 0.6681, 0.0149], ["N", 0.3336, 0.0009, 0.0135], ["N", 0.1707, 0.1723, 0.014], ["N", 0.337, 0.5033, 0.0121], ["N", 0.5037, 0.8372, 0.0144], ["N", 0.5008, 0.3363, 0.0138], ["N", 0.672, 0.6716, 0.0136], ["N", 0.8368, 0.996, 0.014], ["N", 0.6674, 0.1691, 0.0152], ["N", 0.8333, 0.5008, 0.0145], ["N", 0.0045, 0.8351, 0.0136], ["N", 0.0038, 0.3331, 0.0139], ["Ga", 0.1681, 0.6675, 0.0567], ["Ga", 0.333, 0.9995, 0.0565], ["Ga", 0.1669, 0.1678, 0.0564], ["Ga", 0.3338, 0.5007, 0.0553], ["Ga", 0.5006, 0.8332, 0.0563], ["Ga", 0.5001, 0.3344, 0.0565], ["Ga", 0.6673, 0.6679, 0.0561], ["Ga", 0.8331, 0.9978, 0.0564], ["Ga", 0.6663, 0.1669, 0.0572], ["Ga", 0.8331, 0.5002, 0.0569], ["Ga", 0.0009, 0.8336, 0.0563], ["Ga", 0.0015, 0.3334, 0.0566], ["N", 0.0, 0.5, 0.0703], ["N", 0.1667, 0.8333, 0.0703], ["N", 0.0, 0.0, 0.0703], ["N", 0.1667, 0.3333, 0.0703], ["N", 0.3333, 0.6667, 0.0703], ["N", 0.3333, 0.1667, 0.0703], ["N", 0.5, 0.5, 0.0703], ["N", 0.6667, 0.8333, 0.0703], ["N", 0.5, 0.0, 0.0703], ["N", 0.6667, 0.3333, 0.0703], ["N", 0.8333, 0.6667, 0.0703], ["N", 0.8333, 0.1667, 0.0703], ["Ga", 0.0, 0.5, 0.1127], ["Ga", 0.1667, 0.8333, 0.1127], ["Ga", 0.0, 0.0, 0.1127], ["Ga", 0.1667, 0.3333, 0.1127], ["Ga", 0.3333, 0.6667, 0.1127], ["Ga", 0.3333, 0.1667, 0.1127], ["Ga", 0.5, 0.5, 0.1127], ["Ga", 0.6667, 0.8333, 0.1127], ["Ga", 0.5, 0.0, 0.1127], ["Ga", 0.6667, 0.3333, 0.1127], ["Ga", 0.8333, 0.6667, 0.1127], ["Ga", 0.8333, 0.1667, 0.1127], ["N", 0.1667, 0.6667, 0.1266], ["N", 0.3333, 1.0, 0.1266], ["N", 0.1667, 0.1667, 0.1266], ["N", 0.3333, 0.5, 0.1266], ["N", 0.5, 0.8333, 0.1266], ["N", 0.5, 0.3333, 0.1266], ["N", 0.6667, 0.6667, 0.1266], ["N", 0.8333, 1.0, 0.1266], ["N", 0.6667, 0.1667, 0.1266], ["N", 0.8333, 0.5, 0.1266], ["N", 0.0, 0.8333, 0.1266], ["N", 1.0, 0.3333, 0.1266], ["Ga", 0.1667, 0.6667, 0.1691], ["Ga", 0.3333, 1.0, 0.1691], ["Ga", 0.1667, 0.1667, 0.1691], ["Ga", 0.3333, 0.5, 0.1691], ["Ga", 0.5, 0.8333, 0.1691], ["Ga", 0.5, 0.3333, 0.1691], ["Ga", 0.6667, 0.6667, 0.1691], ["Ga", 0.8333, 1.0, 0.1691], ["Ga", 0.6667, 0.1667, 0.1691], ["Ga", 0.8333, 0.5, 0.1691], ["Ga", 0.0, 0.8333, 0.1691], ["Ga", 1.0, 0.3333, 0.1691], ["N", 0.0, 0.5, 0.183], ["N", 0.1667, 0.8333, 0.183], ["N", 0.0, 0.0, 0.183], ["N", 0.1667, 0.3333, 0.183], ["N", 0.3333, 0.6667, 0.183], ["N", 0.3333, 0.1667, 0.183], ["N", 0.5, 0.5, 0.183], ["N", 0.6667, 0.8333, 0.183], ["N", 0.5, 0.0, 0.183], ["N", 0.6667, 0.3333, 0.183], ["N", 0.8333, 0.6667, 0.183], ["N", 0.8333, 0.1667, 0.183], ["Ga", 0.0, 0.5, 0.2255], ["Ga", 0.1667, 0.8333, 0.2255], ["Ga", 0.0, 0.0, 0.2255], ["Ga", 0.1667, 0.3333, 0.2255], ["Ga", 0.3333, 0.6667, 0.2255], ["Ga", 0.3333, 0.1667, 0.2255], ["Ga", 0.5, 0.5, 0.2255], ["Ga", 0.6667, 0.8333, 0.2255], ["Ga", 0.5, 0.0, 0.2255], ["Ga", 0.6667, 0.3333, 0.2255], ["Ga", 0.8333, 0.6667, 0.2255], ["Ga", 0.8333, 0.1667, 0.2255], ["N", 0.1667, 0.6667, 0.2394], ["N", 0.3333, 1.0, 0.2394], ["N", 0.1667, 0.1667, 0.2394], ["N", 0.3333, 0.5, 0.2394], ["N", 0.5, 0.8333, 0.2394], ["N", 0.5, 0.3333, 0.2394], ["N", 0.6667, 0.6667, 0.2394], ["N", 0.8333, 1.0, 0.2394], ["N", 0.6667, 0.1667, 0.2394], ["N", 0.8333, 0.5, 0.2394], ["N", 0.0, 0.8333, 0.2394], ["N", 1.0, 0.3333, 0.2394], ["H", 0.3333, 1.0, 0.2615], ["H", 0.1667, 0.1667, 0.2615], ["H", 0.3333, 0.5, 0.2615], ["H", 0.5, 0.8333, 0.2615], ["H", 0.6667, 0.6667, 0.2615], ["H", 0.6667, 0.1667, 0.2615], ["H", 0.8333, 0.5, 0.2615], ["H", 0.0, 0.8333, 0.2615], ["H", 1.0, 0.3333, 0.2615], ["O", 0.7299, 0.6345, 0.7535], ["Al", 0.5391, 0.0871, 0.7914], ["Al", 0.7489, 0.5111, 0.6724], ["O", 0.6737, 0.9246, 0.7438], ["Al", 0.0042, 0.8223, 0.6641], ["Al", 0.6513, 0.3534, 0.8963], ["O", 0.5694, 0.3267, 0.7434], ["N", 0.3447, 0.4292, 0.7898], ["O", 0.8819, 0.1592, 0.7706], ["Al", 0.1853, 0.1636, 0.9428], ["Lu", 0.0067, 0.5259, 0.8845], ["O", 0.5196, 0.1786, 0.9088], ["O", 0.8612, 0.7941, 0.8532], ["O", 0.0403, 0.4914, 0.6488], ["O", 0.2341, 0.124, 0.7787], ["N", 0.9952, 0.3261, 0.9046], ["O", 0.384, 0.2131, 0.8305], ["Lu", 0.6867, 0.7355, 0.7171], ["O", 0.4039, 0.8649, 0.9035], ["Al", 0.4945, 0.1757, 0.947], ["Al", 0.9853, 0.7739, 0.8329], ["O", 0.6132, 0.7759, 0.8595], ["Al", 0.739, 0.9805, 0.7806], ["Al", 0.0067, 0.3198, 0.6643], ["O", 0.5113, 0.0293, 0.9598], ["N", 0.9467, 0.3783, 0.8124], ["N", 0.8345, 0.1589, 0.6511], ["Lu", 0.6703, 0.6169, 0.8706], ["Lu", 0.85, 0.8685, 0.9367], ["O", 0.5338, 0.0626, 0.7546], ["Al", 0.5058, 0.9047, 0.7347], ["N", 0.3719, 0.7316, 0.7523], ["O", 0.1269, 0.9524, 0.8347], ["N", 0.6519, 0.8379, 0.9555], ["Al", 0.3899, 0.4003, 0.8954], ["N", 0.9757, 0.2989, 0.7044], ["Al", 0.2829, 0.7755, 0.9343], ["O", 0.8061, 0.1402, 0.9645], ["O", 0.9873, 0.4976, 0.9629], ["O", 0.8555, 0.6681, 0.9586], ["Al", 0.5004, 0.7061, 0.66], ["O", 0.9687, 0.9567, 0.6476], ["Lu", 0.7803, 0.1813, 0.834], ["Lu", 0.8228, 0.4877, 0.804], ["Al", 0.5466, 0.2421, 0.841], ["O", 0.5718, 0.1116, 0.8573], ["O", 0.3587, 0.9679, 0.7998], ["Al", 0.9451, 0.3536, 0.7728], ["O", 0.1671, 0.3093, 0.9572], ["O", 0.682, 0.2118, 0.7034], ["N", 0.1233, 0.4228, 0.7604], ["O", 0.9459, 0.023, 0.9056], ["O", 0.1193, 0.1868, 0.7364], ["O", 0.3523, 0.1523, 0.7142], ["N", 0.8597, 0.4364, 0.7545], ["Al", 0.1378, 0.3537, 0.7253], ["Al", 0.8496, 0.3585, 0.7156], ["O", 0.16, 0.8042, 0.9592], ["Al", 0.3484, 0.37, 0.8282], ["O", 0.9221, 0.7149, 0.7967], ["O", 0.9221, 0.9096, 0.7476], ["O", 0.6467, 0.3271, 0.9603], ["O", 0.0663, 0.8478, 0.7009], ["Al", 0.281, 0.8021, 0.7783], ["Al", 0.0022, 0.6459, 0.9449], ["O", 0.6657, 0.3952, 0.8584], ["N", 0.1606, 0.8143, 0.6501], ["O", 0.4845, 0.5459, 0.6471], ["Al", 0.7162, 0.491, 0.7312], ["Lu", 0.3803, 0.3315, 0.7497], ["N", 0.8158, 0.477, 0.9137], ["Lu", 0.8476, 0.317, 0.9381], ["O", 0.2299, 0.6528, 0.8009], ["Al", 0.5392, 0.0363, 0.8934], ["O", 0.5023, 0.7368, 0.6979], ["Al", 0.1782, 0.6589, 0.6611], ["N", 0.686, 0.35, 0.6509], ["Al", 0.8379, 0.7845, 0.7766], ["Al", 0.2644, 0.0565, 0.8113], ["O", 0.1615, 0.8237, 0.7572], ["Al", 0.477, 0.6508, 0.9441], ["Al", 0.6796, 0.1893, 0.6634], ["O", 0.6437, 0.0237, 0.8043], ["O", 0.3382, 0.1666, 0.9593], ["Lu", 0.1431, 0.9929, 0.7379], ["N", 0.3472, 0.6917, 0.9585], ["O", 0.1665, 0.244, 0.8323], ["O", 0.1597, 0.3241, 0.6512], ["O", 0.6297, 0.2563, 0.8071], ["N", 0.783, 0.8738, 0.8013], ["N", 0.4397, 0.4799, 0.8585], ["N", 0.3573, 0.5365, 0.9128], ["Al", 0.6907, 0.5401, 0.9361], ["O", 0.6591, 0.8422, 0.6453], ["O", 0.7255, 0.6872, 0.9129], ["Al", 0.1725, 0.3758, 0.9199], ["O", 0.4423, 0.9712, 0.7074], ["Lu", 0.1093, 0.2321, 0.7886], ["O", 0.1185, 0.6768, 0.9148], ["O", 0.5478, 0.543, 0.9593], ["O", 0.189, 0.5553, 0.8577], ["O", 0.8168, 0.9261, 0.6938], ["Al", 0.519, 0.1585, 0.7246], ["Al", 0.2884, 0.5562, 0.7772], ["N", 0.7059, 0.0859, 0.9105], ["N", 0.3227, 0.4511, 0.7154], ["Lu", 0.0511, 0.6584, 0.7257], ["Lu", 0.8927, 0.0775, 0.7264], ["N", 0.8628, 0.5218, 0.7024], ["O", 0.3417, 0.1826, 0.6514], ["N", 0.9796, 0.6108, 0.8417], ["O", 0.5206, 0.0424, 0.6493], ["O", 0.0431, 0.0136, 0.9602], ["O", 0.5533, 0.4282, 0.9086], ["Lu", 0.334, 0.0057, 0.673], ["Al", 0.7739, 0.8882, 0.8412], ["Lu", 0.3955, 0.6577, 0.8731], ["Al", 0.3409, 0.6284, 0.7166], ["Al", 0.8744, 0.1285, 0.8946], ["Al", 0.8232, 0.9819, 0.6585], ["O", 0.3431, 0.6919, 0.6464], ["O", 0.8494, 0.6701, 0.6504], ["Lu", 0.084, 0.0926, 0.8667], ["Lu", 0.4065, 0.3779, 0.6775], ["Al", 0.0955, 0.5505, 0.8269], ["N", 0.8727, 0.0765, 0.8545], ["Al", 0.6564, 0.0032, 0.9465], ["N", 0.2244, 0.2375, 0.9048], ["N", 0.6228, 0.5271, 0.6979], ["O", 0.201, 0.6404, 0.6988]]}, "structure_after_r2scan": {"lattice_angstrom": [[9.567, 5.524, 0.0], [-9.567, 5.524, 0.0], [0.0, 0.0, 46.072]], "sites_fractional": [["Ga", 0.9988, 0.4952, 0.6085], ["Ga", 0.1674, 0.8307, 0.6091], ["Ga", 0.0027, 0.9971, 0.6077], ["Ga", 0.1657, 0.3308, 0.611], ["Ga", 0.3313, 0.6665, 0.6056], ["Ga", 0.3358, 0.1707, 0.6113], ["Ga", 0.4974, 0.5043, 0.6081], ["Ga", 0.6652, 0.8328, 0.6047], ["Ga", 0.5028, 0.0053, 0.6092], ["Ga", 0.6681, 0.3373, 0.6111], ["Ga", 0.8347, 0.6655, 0.6091], ["Ga", 0.8313, 0.166, 0.609], ["N", 0.1639, 0.6637, 0.5942], ["N", 0.3335, 0.0019, 0.596], ["N", 0.1677, 0.1661, 0.5959], ["N", 0.3285, 0.4976, 0.5944], ["N", 0.4987, 0.8362, 0.594], ["N", 0.5, 0.3375, 0.596], ["N", 0.6685, 0.666, 0.5946], ["N", 0.8356, 0.0003, 0.5947], ["N", 0.6677, 0.1696, 0.5947], ["N", 0.8361, 0.5015, 0.5951], ["N", 0.0007, 0.8307, 0.5946], ["N", 0.9996, 0.33, 0.595], ["Ga", 0.1655, 0.6663, 0.5522], ["Ga", 0.3335, 0.0009, 0.5534], ["Ga", 0.1677, 0.1673, 0.5533], ["Ga", 0.3321, 0.4986, 0.5523], ["Ga", 0.4995, 0.8347, 0.5518], ["Ga", 0.5001, 0.3334, 0.5534], ["Ga", 0.6673, 0.6657, 0.5522], ["Ga", 0.8347, 0.0014, 0.5523], ["Ga", 0.667, 0.1676, 0.5529], ["Ga", 0.8336, 0.4998, 0.5529], ["Ga", 0.0001, 0.8326, 0.5525], ["Ga", 0.0004, 0.333, 0.5529], ["N", 0.0, 0.5, 0.5387], ["N", 0.1667, 0.8333, 0.5387], ["N", 0.0, 0.0, 0.5387], ["N", 0.1667, 0.3333, 0.5387], ["N", 0.3333, 0.6667, 0.5387], ["N", 0.3333, 0.1667, 0.5387], ["N", 0.5, 0.5, 0.5387], ["N", 0.6667, 0.8333, 0.5387], ["N", 0.5, 0.0, 0.5387], ["N", 0.6667, 0.3333, 0.5387], ["N", 0.8333, 0.6667, 0.5387], ["N", 0.8333, 0.1667, 0.5387], ["Ga", 0.0, 0.5, 0.4962], ["Ga", 0.1667, 0.8333, 0.4962], ["Ga", 0.0, 0.0, 0.4962], ["Ga", 0.1667, 0.3333, 0.4962], ["Ga", 0.3333, 0.6667, 0.4962], ["Ga", 0.3333, 0.1667, 0.4962], ["Ga", 0.5, 0.5, 0.4962], ["Ga", 0.6667, 0.8333, 0.4962], ["Ga", 0.5, 0.0, 0.4962], ["Ga", 0.6667, 0.3333, 0.4962], ["Ga", 0.8333, 0.6667, 0.4962], ["Ga", 0.8333, 0.1667, 0.4962], ["N", 0.1667, 0.6667, 0.4824], ["N", 0.3333, 1.0, 0.4824], ["N", 0.1667, 0.1667, 0.4824], ["N", 0.3333, 0.5, 0.4824], ["N", 0.5, 0.8333, 0.4824], ["N", 0.5, 0.3333, 0.4824], ["N", 0.6667, 0.6667, 0.4824], ["N", 0.8333, 1.0, 0.4824], ["N", 0.6667, 0.1667, 0.4824], ["N", 0.8333, 0.5, 0.4824], ["N", 0.0, 0.8333, 0.4824], ["N", 1.0, 0.3333, 0.4824], ["Ga", 0.1667, 0.6667, 0.4399], ["Ga", 0.3333, 1.0, 0.4399], ["Ga", 0.1667, 0.1667, 0.4399], ["Ga", 0.3333, 0.5, 0.4399], ["Ga", 0.5, 0.8333, 0.4399], ["Ga", 0.5, 0.3333, 0.4399], ["Ga", 0.6667, 0.6667, 0.4399], ["Ga", 0.8333, 1.0, 0.4399], ["Ga", 0.6667, 0.1667, 0.4399], ["Ga", 0.8333, 0.5, 0.4399], ["Ga", 0.0, 0.8333, 0.4399], ["Ga", 1.0, 0.3333, 0.4399], ["N", 0.0, 0.5, 0.426], ["N", 0.1667, 0.8333, 0.426], ["N", 0.0, 0.0, 0.426], ["N", 0.1667, 0.3333, 0.426], ["N", 0.3333, 0.6667, 0.426], ["N", 0.3333, 0.1667, 0.426], ["N", 0.5, 0.5, 0.426], ["N", 0.6667, 0.8333, 0.426], ["N", 0.5, 0.0, 0.426], ["N", 0.6667, 0.3333, 0.426], ["N", 0.8333, 0.6667, 0.426], ["N", 0.8333, 0.1667, 0.426], ["Ga", 0.0, 0.5, 0.3835], ["Ga", 0.1667, 0.8333, 0.3835], ["Ga", 0.0, 0.0, 0.3835], ["Ga", 0.1667, 0.3333, 0.3835], ["Ga", 0.3333, 0.6667, 0.3835], ["Ga", 0.3333, 0.1667, 0.3835], ["Ga", 0.5, 0.5, 0.3835], ["Ga", 0.6667, 0.8333, 0.3835], ["Ga", 0.5, 0.0, 0.3835], ["Ga", 0.6667, 0.3333, 0.3835], ["Ga", 0.8333, 0.6667, 0.3835], ["Ga", 0.8333, 0.1667, 0.3835], ["N", 0.1667, 0.6667, 0.3696], ["N", 0.3333, 1.0, 0.3696], ["N", 0.1667, 0.1667, 0.3696], ["N", 0.3333, 0.5, 0.3696], ["N", 0.5, 0.8333, 0.3696], ["N", 0.5, 0.3333, 0.3696], ["N", 0.6667, 0.6667, 0.3696], ["N", 0.8333, 1.0, 0.3696], ["N", 0.6667, 0.1667, 0.3696], ["N", 0.8333, 0.5, 0.3696], ["N", 0.0, 0.8333, 0.3696], ["N", 1.0, 0.3333, 0.3696], ["H", 0.3333, 1.0, 0.3475], ["H", 0.1667, 0.1667, 0.3475], ["H", 0.3333, 0.5, 0.3475], ["H", 0.5, 0.8333, 0.3475], ["H", 0.6667, 0.6667, 0.3475], ["H", 0.6667, 0.1667, 0.3475], ["H", 0.8333, 0.5, 0.3475], ["H", 0.0, 0.8333, 0.3475], ["H", 1.0, 0.3333, 0.3475], ["Ga", 0.0001, 0.4984, 0.0025], ["Ga", 0.1646, 0.8287, 0.9989], ["Ga", 0.0045, 0.0015, 0.0003], ["Ga", 0.1675, 0.3347, 0.9978], ["Ga", 0.3299, 0.6706, 0.9978], ["Ga", 0.3311, 0.1664, 0.0013], ["Ga", 0.503, 0.5026, 0.9994], ["Ga", 0.6612, 0.8311, 0.9976], ["Ga", 0.4986, 0.9999, 0.0017], ["Ga", 0.6644, 0.3333, 0.0012], ["Ga", 0.8339, 0.6659, 0.001], ["Ga", 0.8307, 0.1606, 0.0033], ["N", 0.1649, 0.6657, 0.0149], ["N", 0.3295, 0.9978, 0.0134], ["N", 0.1676, 0.1699, 0.014], ["N", 0.3338, 0.501, 0.0123], ["N", 0.5001, 0.8353, 0.0144], ["N", 0.4976, 0.334, 0.014], ["N", 0.6688, 0.6689, 0.0137], ["N", 0.8335, 0.9934, 0.014], ["N", 0.6648, 0.1681, 0.0153], ["N", 0.8306, 0.4987, 0.0146], ["N", 0.0009, 0.8325, 0.0136], ["N", 0.0011, 0.3306, 0.0138], ["Ga", 0.1678, 0.6674, 0.0565], ["Ga", 0.3326, 0.9991, 0.0562], ["Ga", 0.1667, 0.1677, 0.0563], ["Ga", 0.3333, 0.5004, 0.0551], ["Ga", 0.5004, 0.8332, 0.0561], ["Ga", 0.4997, 0.3341, 0.0564], ["Ga", 0.6671, 0.6678, 0.056], ["Ga", 0.8329, 0.9975, 0.0562], ["Ga", 0.666, 0.1668, 0.057], ["Ga", 0.8329, 0.5001, 0.0568], ["Ga", 0.0006, 0.8333, 0.0561], ["Ga", 0.0013, 0.3332, 0.0564], ["N", 0.0, 0.5, 0.0703], ["N", 0.1667, 0.8333, 0.0703], ["N", 0.0, 0.0, 0.0703], ["N", 0.1667, 0.3333, 0.0703], ["N", 0.3333, 0.6667, 0.0703], ["N", 0.3333, 0.1667, 0.0703], ["N", 0.5, 0.5, 0.0703], ["N", 0.6667, 0.8333, 0.0703], ["N", 0.5, 0.0, 0.0703], ["N", 0.6667, 0.3333, 0.0703], ["N", 0.8333, 0.6667, 0.0703], ["N", 0.8333, 0.1667, 0.0703], ["Ga", 0.0, 0.5, 0.1127], ["Ga", 0.1667, 0.8333, 0.1127], ["Ga", 0.0, 0.0, 0.1127], ["Ga", 0.1667, 0.3333, 0.1127], ["Ga", 0.3333, 0.6667, 0.1127], ["Ga", 0.3333, 0.1667, 0.1127], ["Ga", 0.5, 0.5, 0.1127], ["Ga", 0.6667, 0.8333, 0.1127], ["Ga", 0.5, 0.0, 0.1127], ["Ga", 0.6667, 0.3333, 0.1127], ["Ga", 0.8333, 0.6667, 0.1127], ["Ga", 0.8333, 0.1667, 0.1127], ["N", 0.1667, 0.6667, 0.1266], ["N", 0.3333, 1.0, 0.1266], ["N", 0.1667, 0.1667, 0.1266], ["N", 0.3333, 0.5, 0.1266], ["N", 0.5, 0.8333, 0.1266], ["N", 0.5, 0.3333, 0.1266], ["N", 0.6667, 0.6667, 0.1266], ["N", 0.8333, 1.0, 0.1266], ["N", 0.6667, 0.1667, 0.1266], ["N", 0.8333, 0.5, 0.1266], ["N", 0.0, 0.8333, 0.1266], ["N", 1.0, 0.3333, 0.1266], ["Ga", 0.1667, 0.6667, 0.1691], ["Ga", 0.3333, 1.0, 0.1691], ["Ga", 0.1667, 0.1667, 0.1691], ["Ga", 0.3333, 0.5, 0.1691], ["Ga", 0.5, 0.8333, 0.1691], ["Ga", 0.5, 0.3333, 0.1691], ["Ga", 0.6667, 0.6667, 0.1691], ["Ga", 0.8333, 1.0, 0.1691], ["Ga", 0.6667, 0.1667, 0.1691], ["Ga", 0.8333, 0.5, 0.1691], ["Ga", 0.0, 0.8333, 0.1691], ["Ga", 1.0, 0.3333, 0.1691], ["N", 0.0, 0.5, 0.183], ["N", 0.1667, 0.8333, 0.183], ["N", 0.0, 0.0, 0.183], ["N", 0.1667, 0.3333, 0.183], ["N", 0.3333, 0.6667, 0.183], ["N", 0.3333, 0.1667, 0.183], ["N", 0.5, 0.5, 0.183], ["N", 0.6667, 0.8333, 0.183], ["N", 0.5, 0.0, 0.183], ["N", 0.6667, 0.3333, 0.183], ["N", 0.8333, 0.6667, 0.183], ["N", 0.8333, 0.1667, 0.183], ["Ga", 0.0, 0.5, 0.2255], ["Ga", 0.1667, 0.8333, 0.2255], ["Ga", 0.0, 0.0, 0.2255], ["Ga", 0.1667, 0.3333, 0.2255], ["Ga", 0.3333, 0.6667, 0.2255], ["Ga", 0.3333, 0.1667, 0.2255], ["Ga", 0.5, 0.5, 0.2255], ["Ga", 0.6667, 0.8333, 0.2255], ["Ga", 0.5, 0.0, 0.2255], ["Ga", 0.6667, 0.3333, 0.2255], ["Ga", 0.8333, 0.6667, 0.2255], ["Ga", 0.8333, 0.1667, 0.2255], ["N", 0.1667, 0.6667, 0.2394], ["N", 0.3333, 1.0, 0.2394], ["N", 0.1667, 0.1667, 0.2394], ["N", 0.3333, 0.5, 0.2394], ["N", 0.5, 0.8333, 0.2394], ["N", 0.5, 0.3333, 0.2394], ["N", 0.6667, 0.6667, 0.2394], ["N", 0.8333, 1.0, 0.2394], ["N", 0.6667, 0.1667, 0.2394], ["N", 0.8333, 0.5, 0.2394], ["N", 0.0, 0.8333, 0.2394], ["N", 1.0, 0.3333, 0.2394], ["H", 0.3333, 1.0, 0.2615], ["H", 0.1667, 0.1667, 0.2615], ["H", 0.3333, 0.5, 0.2615], ["H", 0.5, 0.8333, 0.2615], ["H", 0.6667, 0.6667, 0.2615], ["H", 0.6667, 0.1667, 0.2615], ["H", 0.8333, 0.5, 0.2615], ["H", 0.0, 0.8333, 0.2615], ["H", 1.0, 0.3333, 0.2615], ["O", 0.7197, 0.6241, 0.7534], ["Al", 0.5324, 0.0808, 0.7915], ["Al", 0.7451, 0.5053, 0.6726], ["O", 0.6673, 0.9196, 0.744], ["Al", 0.999, 0.8167, 0.6644], ["Al", 0.6455, 0.3479, 0.8965], ["O", 0.5595, 0.3171, 0.7428], ["N", 0.3357, 0.4181, 0.7898], ["O", 0.8781, 0.151, 0.7705], ["Al", 0.1791, 0.1572, 0.9428], ["Lu", 0.9985, 0.5162, 0.8838], ["O", 0.5157, 0.1736, 0.9092], ["O", 0.8556, 0.789, 0.8532], ["O", 0.0372, 0.4883, 0.6488], ["O", 0.2252, 0.1131, 0.7788], ["N", 0.9871, 0.3151, 0.9043], ["O", 0.3733, 0.2012, 0.8309], ["Lu", 0.6822, 0.7282, 0.7168], ["O", 0.393, 0.8629, 0.9047], ["Al", 0.4897, 0.1728, 0.9471], ["Al", 0.976, 0.7638, 0.8325], ["O", 0.6054, 0.7662, 0.859], ["Al", 0.7329, 0.975, 0.7808], ["Al", 0.003, 0.3164, 0.6646], ["O", 0.5091, 0.0291, 0.9605], ["N", 0.9387, 0.3702, 0.8124], ["N", 0.8312, 0.1546, 0.6512], ["Lu", 0.6654, 0.6103, 0.8703], ["Lu", 0.8422, 0.8597, 0.9365], ["O", 0.523, 0.0528, 0.7548], ["Al", 0.4988, 0.8967, 0.7347], ["N", 0.3651, 0.7236, 0.7523], ["O", 0.1187, 0.9415, 0.8341], ["N", 0.6438, 0.8312, 0.9558], ["Al", 0.3827, 0.3907, 0.8951], ["N", 0.9699, 0.2931, 0.7045], ["Al", 0.2716, 0.7658, 0.9342], ["O", 0.7988, 0.1338, 0.9647], ["O", 0.9785, 0.4891, 0.963], ["O", 0.8462, 0.6591, 0.9589], ["Al", 0.4961, 0.7033, 0.6601], ["O", 0.9657, 0.9529, 0.6477], ["Lu", 0.7758, 0.1771, 0.8349], ["Lu", 0.8129, 0.476, 0.8033], ["Al", 0.5371, 0.2327, 0.8411], ["O", 0.5622, 0.102, 0.8574], ["O", 0.3533, 0.9587, 0.8004], ["Al", 0.9377, 0.3447, 0.7729], ["O", 0.1618, 0.3033, 0.9573], ["O", 0.6755, 0.2047, 0.7035], ["N", 0.1163, 0.4147, 0.7606], ["O", 0.9369, 0.012, 0.9054], ["O", 0.1153, 0.1794, 0.736], ["O", 0.3441, 0.1397, 0.7137], ["N", 0.8482, 0.4243, 0.7548], ["Al", 0.1316, 0.3466, 0.7255], ["Al", 0.8427, 0.3508, 0.7161], ["O", 0.1479, 0.7927, 0.9592], ["Al", 0.3399, 0.3585, 0.8282], ["O", 0.9094, 0.7034, 0.7966], ["O", 0.9141, 0.8994, 0.7474], ["O", 0.6393, 0.3266, 0.9605], ["O", 0.0568, 0.8376, 0.7012], ["Al", 0.2757, 0.7943, 0.7785], ["Al", 0.9892, 0.6336, 0.9441], ["O", 0.659, 0.385, 0.8586], ["N", 0.1559, 0.8102, 0.6503], ["O", 0.4794, 0.5433, 0.6471], ["Al", 0.7077, 0.4811, 0.7311], ["Lu", 0.3699, 0.3206, 0.7498], ["N", 0.8099, 0.4719, 0.9143], ["Lu", 0.8425, 0.3083, 0.9375], ["O", 0.2224, 0.6438, 0.8008], ["Al", 0.5309, 0.0295, 0.8935], ["O", 0.497, 0.73, 0.698], ["Al", 0.1741, 0.6555, 0.6614], ["N", 0.6857, 0.3453, 0.6509], ["Al", 0.8279, 0.7749, 0.7764], ["Al", 0.257, 0.0457, 0.8111], ["O", 0.156, 0.817, 0.7578], ["Al", 0.468, 0.643, 0.9435], ["Al", 0.6759, 0.1838, 0.6637], ["O", 0.641, 0.0226, 0.8043], ["O", 0.3326, 0.1619, 0.9595], ["Lu", 0.1352, 0.9835, 0.738], ["N", 0.3394, 0.6845, 0.9584], ["O", 0.1576, 0.2336, 0.8324], ["O", 0.1549, 0.3199, 0.6511], ["O", 0.6171, 0.2507, 0.8068], ["N", 0.7731, 0.8644, 0.801], ["N", 0.4338, 0.4691, 0.8584], ["N", 0.3496, 0.5273, 0.9124], ["Al", 0.6804, 0.5309, 0.9365], ["O", 0.655, 0.8391, 0.6453], ["O", 0.716, 0.6781, 0.9131], ["Al", 0.1654, 0.3669, 0.9193], ["O", 0.4385, 0.9636, 0.7069], ["Lu", 0.1024, 0.2239, 0.7885], ["O", 0.1087, 0.6674, 0.9145], ["O", 0.5391, 0.536, 0.9596], ["O", 0.1781, 0.5422, 0.8572], ["O", 0.8111, 0.9201, 0.6937], ["Al", 0.5119, 0.1495, 0.7246], ["Al", 0.2817, 0.5474, 0.7771], ["N", 0.6983, 0.0771, 0.9105], ["N", 0.3171, 0.4456, 0.7157], ["Lu", 0.0442, 0.6496, 0.7266], ["Lu", 0.8875, 0.0709, 0.7265], ["N", 0.8562, 0.5141, 0.7028], ["O", 0.3387, 0.1799, 0.6514], ["N", 0.9711, 0.6018, 0.8415], ["O", 0.5169, 0.0383, 0.6493], ["O", 0.0369, 0.0082, 0.9604], ["O", 0.5452, 0.4196, 0.909], ["Lu", 0.33, 0.0025, 0.6734], ["Al", 0.7651, 0.8798, 0.8406], ["Lu", 0.3862, 0.6413, 0.8713], ["Al", 0.335, 0.6224, 0.7167], ["Al", 0.8656, 0.1174, 0.8943], ["Al", 0.8196, 0.9776, 0.6586], ["O", 0.339, 0.6896, 0.6465], ["O", 0.8452, 0.6652, 0.6504], ["Lu", 0.0744, 0.0804, 0.8662], ["Lu", 0.4035, 0.3759, 0.6783], ["Al", 0.0861, 0.5412, 0.8264], ["N", 0.8639, 0.0671, 0.8543], ["Al", 0.6493, 0.9967, 0.9464], ["N", 0.2169, 0.2288, 0.9048], ["N", 0.6173, 0.5201, 0.6976], ["O", 0.1954, 0.6351, 0.699]]}, "definitions": "The barrier for holes is the channel's valence edge less the insulator's, and that for electrons is the insulator's conduction edge less the channel's. By our own rule, the glass's valence edge passes over one filled level for every 20 anions, which in oxides usually puts it 0.2 to 0.7 eV under the highest, and with nitrogen can put it further. Its conduction edge passes over up to as many empty levels that are spread over fewer than ten atoms.", "run_times": ["r²SCAN and HSE06 on the channel's crystal (4 atoms): 11 s on 16 vCPUs (Intel Xeon).", "melt, quench and vibrations of the glass with PET-MAD, 6 runs (122 atoms): 2,186 to 2,506 s each on 4 vCPUs (AMD EPYC).", "r²SCAN relaxation of the glass in the DFT code, 6 runs (122 atoms): 172 to 627 s each on 16 vCPUs (AMD EPYC, Intel Xeon).", "levels of the glass in the DFT code, once with HSE06 and twice with dielectric-dependent PBE0, 6 runs (122 atoms): 349 to 1,101 s each on 16 vCPUs (AMD EPYC, Intel Xeon).", "melt and quench of the insulator on the channel with PET-MAD, 10 runs (298 atoms): 1,158 to 2,113 s each on 16 vCPUs (AMD EPYC).", "r²SCAN relaxation of the stack in the DFT code, 10 runs (388 atoms): 337 to 1,440 s each on 16 vCPUs (AMD EPYC, Intel Xeon)."]}